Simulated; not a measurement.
{"formula": "Sr3Al3TaSi2O14", "space_group": "P321", "property": "refractive index and optical absorption", "method": {"name": "r²SCAN by independent particles, moved to HSE06's gap, without excitons, local fields, phonons or spin–orbit coupling", "program": "dft", "known_error": "In our tests on 54 crystals with direct gaps over 1.2 eV, it missed the refractive index measured below the gap by 3% on average, while Abbe numbers were about a quarter too high, and absorption near the edge was often only half the measured."}, "notes": ["The onsets share the error of HSE06's gap. In our tests on 35 oxides of early transition metals to which it gave over 4 eV, HSE06's gap was always wider than the measured one, mostly an edge of absorption, by 1.0 eV on average.", "The remaining notes are on the crystal's structure and ground state.", "In a wide-gap oxide of Ti, V, Nb, Ta, Mo or W, the gap in r²SCAN is typically 0 to 15% below the measured edge of absorption, by our tests."], "values": {"refractive_index_at_long_wavelengths": 1.72, "electronic_permittivity": 2.96, "refractive_index_at_589_nm": 1.74, "refractive_index_at_589_nm_by_polarisation": {"across c": 1.73, "along c": 1.75}, "birefringence_at_long_wavelengths": 0.018, "birefringence_at_589_nm": 0.019, "abbe_number": 56, "onset_of_direct_absorption_at_1_per_μm_eV": 6.46, "onset_above_band_gap_eV": 0.05, "onset_of_direct_absorption_at_10_per_μm_eV": 6.47, "direct_absorption_at_589_nm_per_μm": 0, "efficiency_of_an_ideal_solar_cell_0.5_μm_thick_by_direct_absorption_percent": 0.0}, "structure": {"cell": {"a": 8.234, "c": 5.006}, "sites": [["Sr", "3e", 0.4262, 0, 0], ["Al", "3f", 0.7419, 0, 0.5], ["Ta", "1a", 0, 0, 0], ["Si", "2d", "1/3", "2/3", 0.4712], ["O", "2d", "1/3", "2/3", 0.7902], ["O", "6g", 0.1032, 0.223, 0.7638], ["O", "6g", 0.1651, 0.6938, 0.3415]], "relaxed_in": "r²SCAN", "starting_structure": "a calculated one from the Materials Cloud three-dimensional crystals database, as copied in the data set Massive Atomic Diversity"}, "ground_state": {"method": "r²SCAN", "program": "dft", "energy_above_hull_meV_per_atom": 0, "magnetic_order": "none"}, "notes_on_the_results": {"notes": ["Every transition is moved up by 1.13 eV, which makes the least direct gap 6.46 eV, as in HSE06. The band gap in HSE06 is 6.41 eV, and without phonons nothing is absorbed between the two.", "The transition across r²SCAN's least direct gap, at Γ, is allowed: its Kane energy 2|p|²/m is 1.0 eV, as a mean over polarisations (0.00 across c and 3.1 along c).", "Some polarisation reaches 1 per μm at 6.46 eV, and at 6.58 eV all of them do, a spread of 0.12 eV. By axis, it is first reached at 6.58 eV across c and 6.46 eV along c.", "Up to 13 eV, the mean ε₂, smoothed, has peaks of 1.7 at 7.0 eV, 1.9 at 8.4 eV, 3.2 at 11.0 eV and 3.4 at 12.1 eV."]}, "run_times": {"this_property": ["HSE06 single point with band energies (23 atoms, 36 k-points, bands at 5 k-points): 80 s on 16 vCPUs (AMD EPYC).", "r²SCAN single point with independent-particle optics, 2 runs (23 atoms, 72 k-points): 29 s (1 k-point for the optics, 62 empty bands) and 14 min (86 empty bands) on 4 vCPUs.", "Together these used 81 vCPU-minutes."]}}